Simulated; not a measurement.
{"formula": "Ag3Zn", "space_group": "Pmmn", "property": "plasma frequency and Fermi velocity", "method": {"name": "r²SCAN", "program": "The DFT code and BoltzTraP2 26.3.1", "known_error": "In our tests on 28 metals, its plasma frequencies missed the measured ones by 13% in the median and were mostly too high, most of all in the magnets Fe and FeSn, at 1.7 and 2.6 times the measured."}, "notes": ["BoltzTraP2 interpolated the bands from 4704 irreducible k-points. The sums over the Fermi surface are at 300 K, without spin–orbit coupling. The plasma frequency is Drude's, unscreened. All electrons are taken to have one mean free path λ, which isn't calculated. Correlations that make electrons heavier are left out."], "values": {"plasma_frequency_eV": 8.26, "rms_fermi_velocity_1e5_m_per_s": 13.1, "resistivity_times_mean_free_path_1e-16_ohm_m2": 9.84, "lowest_plasma_frequency_eV": 7.5, "highest_plasma_frequency_eV": 9.16, "resistivity_times_mean_free_path_along_best_axis_1e-16_ohm_m2": 8.13, "resistivity_times_mean_free_path_along_worst_axis_1e-16_ohm_m2": 11.6}, "structure": {"origin_choice": 2, "cell": {"a": 4.664, "b": 5.719, "c": 4.932}, "sites": [["Ag", "2a", 0.25, 0.25, 0.1595], ["Ag", "4e", 0.25, 0.5005, 0.6689], ["Zn", "2b", 0.25, 0.75, 0.1729]], "relaxed_in": "r²SCAN", "starting_structure": "a calculated one from the Alexandria database"}, "ground_state": {"method": "r²SCAN", "program": "dft", "energy_above_hull_meV_per_atom": 18, "magnetic_order": "none"}, "notes_on_the_results": {"notes": ["The plasma frequency is 9.16 eV along a, 8.04 along c and 7.50 along b, with a root mean square of 8.26. On their own k-mesh, these sums have 0.25 states per eV and atom at the Fermi level.", "The resistivity times λ is 8.13 × 10⁻¹⁶ Ω m² along a, 10.5 along c and 11.6 along b, with a harmonic mean of 9.84."]}, "run_times": {"this_property": ["r²SCAN single point with band energies (8 atoms, 336 k-points, bands at 108 k-points): 34 s on 4 vCPUs (Intel Xeon).", "r²SCAN single point with band energies, 13 runs (8 atoms, 336 k-points): from 9 s (bands at 941 k-points) to 35 s (bands at 320 k-points) on 16 vCPUs, summing to 4.2 min.", "BoltzTraP2, band interpolation and Boltzmann transport, 4 runs (8 atoms, 6 bands): from 8 s (108 irreducible k-points) to 21 s (1,782 irreducible k-points) on 4 vCPUs (AMD EPYC), summing to 50 s.", "BoltzTraP2, band interpolation and Boltzmann transport (8 atoms, 6 bands, 4,704 irreducible k-points): 78 s on 32 vCPUs (AMD EPYC).", "Together these used 1.9 vCPU-hours."]}}